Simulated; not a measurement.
{"material": "amorphous As₄₃S₅₇", "family": "infrared chalcogenide glasses", "design": {"base": "S", "second": "As", "second_percent": 43, "third": null, "third_percent": 0, "fourth": null, "fourth_percent": 0}, "nominal_atomic_percent": {"As": 43.0, "S": 57.0}, "method": "One cell of this glass, which learned potentials quenched from the melt and DFT then relaxed. One cell's values scatter about the glass's. The melts were cooled under a load, which was chosen to bring six trial glasses near their measured densities. So fast a quench leaves more disorder than a real glass has, and the composition may really crystallise or unmix. VASP then calculated the cells in r²SCAN+rVV10 at one k-point, without spin. A learned potential proposes how the ions follow a strain or a field, and directions in which it slides are pinned. That can leave one cell's modulus a fifth too high. The moduli are Voigt's averages, an upper bound. Neighbours are counted within 0.4 Å of the sum of their covalent radii but not across four-membered rings, and their means are over the atoms. The mean bond length averages each kind of bond's median. The formation energy is from the elements' crystals and molecules, with no correction. The electrons' responses are plain r²SCAN's. The spectrum is of independent electrons on a finer mesh, with the empty bands raised by HSE06's shift. Tauc's line is fitted where α is 100,000 to 400,000 per cm. The index is at 1550 nm, from that spectrum alone. The index leaves out the defects' absorption, below the Tauc gap or under 0.25 eV in r²SCAN. A nearly gapless cell's index can be a fifth from the others'.", "check_against_measurements": {"summary": "Against measurements on chalcogenide films and glasses, this method's mean error, and its root-mean-square error in a change, were: density 3% low and 4% (32 cases, and 1 with no value); Young's modulus 14% low and 20% (32 cases); index 7% high and 11% (18 cases); dielectric constant κ 4% high and 24% (8 cases, and 2 with no value); Tauc gap 22% low and 29% (27 cases). Over amorphous materials of all sorts, they were 1% high and 2% for 50 bond lengths, and 1% high and 13% for 53 coordination numbers. Between like materials the Tauc gap did no better than predicting no change. There were too few cases to judge dielectric constant κ. No formation energy or thermal conductivity was compared.", "properties": {"density": {"bar": "met", "least_change_taken_as_resolved": "10%"}, "Young's modulus": {"bar": "missed, with an error in a change of 20%, against a bar of 13% and 44% for predicting no change", "least_change_taken_as_resolved": "22%"}, "refractive index": {"bar": "missed, with an error in a change of 11%, against a bar of 3.5% and 22% for predicting no change", "least_change_taken_as_resolved": "13%"}, "mean bond length": {"bar": "missed, with an error in a change of 2.7% among films, against a bar of 2% and 22% for predicting no change", "least_change_taken_as_resolved": "4%"}, "mean coordination number": {"bar": "missed, with an error in a change of 13% (15% among films), against a bar of 10% and 69% for predicting no change", "least_change_taken_as_resolved": "17%"}}, "failed": {"Tauc gap, between like materials": "an error in a change of 29%, against a bar of 9% and 24% for predicting no change"}}, "atoms_in_the_cell": {"As": 44, "S": 58}, "density_g_per_cm3": 3.185, "youngs_modulus_gpa": 18.749, "mean_coordination": 2.431, "mean_bond_length_angstrom": 2.297, "formation_energy_ev_per_atom": -0.067, "static_dielectric_constant": 9.091, "refractive_index": 2.505, "tauc_gap_ev": 2.046, "bulk_modulus_gpa": 13.515, "shear_modulus_gpa": 7.389, "electronic_dielectric_constant": 6.261, "hse06_gap_between_levels_at_gamma_ev": 1.829, "failures": [], "structure_from_the_learned_potential": {"cubic_cell_side_angstrom": 13.906, "positions_angstrom": {"As": [[12.002, 13.455, 11.778], [9.755, 13.071, 2.163], [8.805, 2.189, 3.761], [10.48, 5.209, 1.874], [8.62, 10.366, 3.988], [4.81, 5.005, 0.817], [5.253, 3.514, 12.741], [6.641, 7.492, 3.644], [3.168, 1.002, 8.106], [11.007, 11.875, 6.05], [10.8, 3.055, 0.667], [1.598, 12.332, 6.503], [2.546, 4.521, 12.075], [1.49, 7.287, 4.854], [8.849, 11.623, 11.585], [13.766, 11.751, 8.277], [12.466, 9.501, 12.959], [6.636, 1.473, 13.538], [12.662, 2.647, 2.296], [12.623, 3.699, 6.459], [2.355, 10.639, 10.558], [12.559, 1.129, 8.998], [7.78, 5.923, 13.571], [7.591, 0.89, 10.524], [1.741, 6.896, 10.162], [10.507, 1.33, 7.631], [11.627, 6.2, 13.823], [6.636, 9.458, 10.149], [2.1, 4.665, 2.862], [0.273, 1.906, 12.875], [3.427, 11.472, 2.591], [2.868, 13.893, 11.561], [1.085, 5.819, 8.002], [4.779, 10.593, 7.807], [6.682, 9.639, 13.647], [1.372, 9.085, 1.227], [7.734, 6.327, 6.291], [3.914, 4.078, 5.82], [6.234, 12.842, 3.16], [5.625, 2.043, 5.412], [13.748, 10.383, 4.041], [7.663, 3.485, 8.355], [11.534, 5.949, 8.757], [9.973, 8.472, 10.706]], "S": [[3.391, 3.299, 7.824], [2.304, 1.076, 13.471], [11.732, 1.75, 5.745], [10.467, 11.01, 2.877], [8.782, 8.207, 3.281], [5.359, 10.715, 3.522], [6.848, 4.788, 11.849], [5.981, 0.059, 11.869], [12.184, 8.105, 11.198], [10.23, 12.812, 12.964], [2.578, 7.075, 6.834], [2.121, 1.587, 10.134], [6.812, 11.155, 8.632], [3.202, 6.584, 3.534], [10.031, 7.635, 8.548], [0.16, 10.911, 1.82], [8.982, 2.036, 1.471], [6.464, 7.587, 12.714], [6.311, 8.047, 5.839], [3.859, 3.45, 2.168], [4.543, 13.257, 1.696], [4.795, 8.674, 9.056], [13.381, 3.173, 8.568], [13.154, 7.11, 7.637], [8.457, 1.97, 12.315], [4.705, 0.164, 5.678], [7.194, 5.368, 4.279], [1.97, 3.506, 4.829], [6.57, 2.1, 3.315], [7.686, 12.544, 1.383], [0.816, 9.877, 9.108], [12.894, 0.259, 13.758], [9.782, 5.923, 12.474], [7.651, 2.071, 6.558], [3.619, 5.661, 10.436], [10.651, 4.73, 7.026], [12.29, 4.707, 3.168], [3.554, 12.006, 9.137], [2.965, 5.951, 13.836], [0.285, 12.513, 4.637], [10.24, 10.668, 10.074], [9.22, 13.887, 4.233], [6.332, 5.223, 7.733], [1.17, 12.339, 11.464], [11.629, 8.256, 0.788], [10.067, 13.033, 7.805], [3.335, 10.13, 0.743], [5.607, 10.542, 11.876], [8.888, 9.996, 13.165], [0.76, 8.918, 12.952], [0.542, 5.503, 11.469], [9.505, 10.174, 6.073], [11.328, 1.545, 10.882], [1.294, 0.636, 6.884], [6.116, 2.403, 9.605], [1.924, 9.513, 4.598], [0.14, 3.425, 0.648], [12.392, 10.409, 7.107]]}}, "structure_relaxed_by_dft": {"cubic_cell_side_angstrom": 13.905, "positions_angstrom": {"As": [[11.957, 13.547, 11.773], [9.801, 13.11, 2.17], [8.754, 2.216, 3.67], [10.562, 5.146, 1.944], [8.641, 10.422, 3.981], [4.785, 4.951, 0.791], [5.222, 3.484, 12.687], [6.586, 7.588, 3.613], [3.237, 0.957, 8.097], [10.969, 11.912, 6.151], [10.848, 3.026, 0.669], [1.602, 12.232, 6.526], [2.473, 4.491, 12.1], [1.555, 7.301, 4.807], [8.874, 11.57, 11.68], [13.787, 11.707, 8.345], [12.482, 9.449, 13.012], [6.57, 1.379, 13.435], [12.751, 2.578, 2.234], [12.622, 3.674, 6.421], [2.317, 10.588, 10.619], [12.518, 1.19, 9.066], [7.772, 5.894, 13.63], [7.664, 0.988, 10.429], [1.817, 6.845, 10.121], [10.481, 1.395, 7.677], [11.632, 6.163, 13.838], [6.641, 9.523, 10.261], [2.099, 4.675, 2.841], [0.339, 1.851, 12.852], [3.427, 11.543, 2.549], [2.898, 13.79, 11.604], [1.122, 5.825, 7.933], [4.802, 10.631, 7.884], [6.755, 9.575, 13.779], [1.373, 9.1, 1.232], [7.654, 6.381, 6.236], [3.877, 4.031, 5.778], [6.277, 12.869, 3.079], [5.558, 2.055, 5.264], [13.784, 10.31, 4.03], [7.633, 3.597, 8.215], [11.561, 5.92, 8.748], [9.986, 8.473, 10.719]], "S": [[3.387, 3.262, 7.81], [2.338, 0.997, 13.497], [11.706, 1.723, 5.772], [10.521, 11.075, 2.929], [8.784, 8.241, 3.353], [5.337, 10.797, 3.531], [6.881, 4.759, 11.888], [5.98, 0.091, 11.63], [12.172, 8.038, 11.252], [10.269, 12.806, 13.01], [2.581, 7.175, 6.831], [2.255, 1.543, 10.164], [6.774, 11.269, 8.8], [3.276, 6.538, 3.552], [10.024, 7.575, 8.583], [0.101, 10.891, 1.795], [8.985, 1.985, 1.386], [6.47, 7.559, 12.763], [6.238, 8.118, 5.817], [3.801, 3.394, 2.136], [4.585, 13.275, 1.612], [4.791, 8.748, 9.163], [13.436, 3.173, 8.519], [13.173, 7.125, 7.661], [8.456, 1.932, 12.34], [4.672, 0.171, 5.529], [7.107, 5.449, 4.206], [1.954, 3.427, 4.787], [6.534, 2.135, 3.183], [7.755, 12.509, 1.339], [0.748, 9.805, 9.217], [12.895, 0.279, 13.772], [9.757, 5.934, 12.519], [7.565, 2.175, 6.414], [3.648, 5.532, 10.483], [10.672, 4.755, 6.982], [12.415, 4.624, 3.169], [3.4, 11.997, 9.12], [2.931, 5.943, 13.871], [0.223, 12.444, 4.698], [10.238, 10.677, 10.086], [9.198, 0.026, 4.214], [6.226, 5.276, 7.648], [1.143, 12.311, 11.531], [11.648, 8.199, 0.854], [9.903, 13.14, 7.806], [3.314, 10.176, 0.725], [5.663, 10.558, 12.068], [8.962, 9.93, 13.227], [0.77, 8.866, 12.942], [0.528, 5.52, 11.419], [9.449, 10.235, 6.11], [11.276, 1.665, 10.931], [1.323, 0.549, 6.929], [6.183, 2.513, 9.563], [2.013, 9.508, 4.481], [0.135, 3.451, 0.54], [12.32, 10.423, 7.221]]}}, "run_times": ["melt and quench on a learned NEP in LAMMPS, and an anneal on PET-MAD-S 1.6, 6 runs (98 to 102 atoms): 712 to 771 s each on 4 vCPUs (Intel Xeon).", "r²SCAN+rVV10 relaxation in VASP, 6 runs (98 to 102 atoms): 268 to 2,216 s each on 16 vCPUs (AMD EPYC, Intel Xeon).", "r²SCAN response to a field in VASP, 4 runs (98 to 102 atoms): 831 to 2,073 s each on 16 vCPUs (AMD EPYC, Intel Xeon).", "r²SCAN+rVV10 force constants in VASP, 4 runs (98 to 102 atoms): 434 to 778 s each on 16 vCPUs (AMD EPYC, Intel Xeon).", "r²SCAN+rVV10 elastic constants in VASP, 6 runs (98 to 102 atoms): 544 to 1,038 s each on 16 vCPUs (AMD EPYC, Intel Xeon).", "HSE06 levels in VASP, 4 runs (98 to 102 atoms): 162 to 188 s each on 16 vCPUs (AMD EPYC, Intel Xeon).", "r²SCAN optical spectrum in VASP, 4 runs (98 to 102 atoms): 381 to 588 s each on 16 vCPUs (AMD EPYC, Intel Xeon)."]}